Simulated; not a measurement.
{"formula": "Na4HgP2", "space_group": "R-3m", "property": "effective masses", "method": {"name": "r²SCAN+rVV10 without spin–orbit coupling or phonons, as the bare bands' conductivity masses, averaged over each edge's carriers at 300 K", "program": "The DFT code and BoltzTraP2 26.3.1", "known_error": "In our tests against HSE06 with spin–orbit coupling, r²SCAN's mean masses were 8% off for the electrons of 12 semiconductors and 13% off for the holes of nine, which were mostly too light."}, "notes": ["A carrier's mass is the harmonic mean over directions.", "The distance to the next band is the least at one k-point, among the states within 0.1 eV of the edge.", "Spin–orbit coupling on its heavy atoms can change the masses markedly.", "Spin–orbit coupling splits a degenerate valence top, and can make the holes' density-of-states mass lighter.", "Coordinates of k are in the reciprocal axes of the conventional cell.", "The remaining notes are on the crystal's structure and ground state.", "Without spin–orbit coupling, a narrow gap in r²SCAN+rVV10 of a compound of Sb, Te, Hg or Tl can be too wide as well as too narrow."], "structure": {"cell": {"a": 4.949, "c": 25.442}, "sites": [["Na", "6c", 0, 0, 0.2066], ["Na", "6c", 0, 0, 0.4019], ["Hg", "3a", 0, 0, 0], ["P", "6c", 0, 0, 0.0937]], "relaxed_in": "r²SCAN+rVV10", "starting_structure": "a measured one from the Crystallography Open Database"}, "values": {"electron_mass_mₑ": 0.71, "electron_masses_by_direction_mₑ": {"in the ab plane": 0.6, "along c": 1.1}, "electron_density_of_states_mass_mₑ": 2.1, "effective_density_of_conduction_states_at_300_K_per_cm3": 7.4e+19, "conduction_bottom_at": "zone-boundary point k = (0.5, 0, 0.5)", "distance_to_the_next_conduction_band_eV": 1.43, "hole_mass_mₑ": 1.4, "hole_masses_by_direction_mₑ": {"in the ab plane": 1.3, "along c": 1.7}, "hole_density_of_states_mass_mₑ": 3.4, "effective_density_of_valence_states_at_300_K_per_cm3": 1.6e+20, "valence_top_at": "zone-boundary point k = (0, 0, 1.5)", "distance_to_the_next_valence_band_eV": 0.0}, "ground_state": {"method": "r²SCAN+rVV10", "program": "dft", "energy_above_hull_meV_per_atom": 0, "magnetic_order": "none"}, "notes_on_the_results": {"notes": ["Two bands meet at the valence top."]}, "run_times": {"this_property": ["r²SCAN+rVV10 single point with band energies, 2 runs (7 atoms, 50 k-points): 5 s (bands at 2 k-points) and 8 s (bands at 42 k-points) on 4 vCPUs (AMD EPYC).", "r²SCAN+rVV10 single point with band energies, 5 runs (7 atoms, 50 k-points): from 6 s (bands at 127 k-points) to 8 s (bands at 320 k-points) on 16 vCPUs (AMD EPYC), summing to 36 s.", "BoltzTraP2, band interpolation and Boltzmann transport (7 atoms, 3 bands, 643 irreducible k-points): 22 s on 4 vCPUs (Intel Xeon).", "Together these used 12 vCPU-minutes."]}}